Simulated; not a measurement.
{"formula": "CoB2S4O16", "space_group": "P2_1/c", "property": "effective masses", "method": {"name": "r²SCAN+U without spin–orbit coupling or phonons, as the bare bands' conductivity masses, averaged over each edge's carriers at 300 K", "program": "The DFT code and BoltzTraP2 26.3.1"}, "notes": ["A carrier's mass is the harmonic mean over directions.", "The distance to the next band is the least at one k-point, among the states within 0.1 eV of the edge.", "The moments are held in their order, which a real crystal may have lost at 300 K. Another order, even of nearly the same energy, can halve or double a heavy mass.", "Values are capped at 50 mₑ. A heavier mass is only rough, and the interpolation's noise can make it far too light.", "These masses can depend strongly on the U, and with the same U two codes differed by a quarter in one of our tests. Real carriers in such a crystal may hop as small polarons, which are left out.", "Coordinates of k are in the reciprocal axes of the conventional cell.", "The remaining notes are on the crystal's structure and ground state.", "In our tests on oxides, the gap in r²SCAN with a U missed measured ones by 0.5 eV on average, and was about as often too wide as too narrow.", "r²SCAN+U can choose the wrong magnetic order, or give one to a crystal that really has none."], "caution": "Some of these results are doubtful; see the notes after them.", "structure": {"cell": {"a": 7.896, "b": 8.138, "c": 9.624, "beta": 118.71}, "sites": [["Co", "2a", 0, 0, 0], ["B", "4e", 0.2813, 0.0518, 0.6297], ["S", "4e", 0.0025, 0.6241, 0.1659], ["S", "4e", 0.4463, 0.15, 0.1669], ["O", "4e", -0.0001, 0.1351, 0.1865], ["O", "4e", 0.0618, 0.73, 0.6165], ["O", "4e", 0.1283, 0.0209, 0.6745], ["O", "4e", 0.2011, 0.0726, 0.4569], ["O", "4e", 0.2888, 0.034, 0.0866], ["O", "4e", 0.3701, 0.2017, 0.7184], ["O", "4e", 0.4179, 0.5818, 0.1671], ["O", "4e", 0.452, 0.6953, 0.4151]], "relaxed_in": "r²SCAN+U (U = 2.3 eV on Co)", "starting_structure": "a calculated one from the Open Quantum Materials Database"}, "values": {"electron_mass_mₑ": "over 50", "electron_masses_by_direction_mₑ": {"at 2° from the normal to the bc plane": "over 50", "at 2° from c": "over 50", "along b": "over 50"}, "electron_density_of_states_mass_mₑ": 22, "effective_density_of_conduction_states_at_300_K_per_cm3": 2.5e+21, "conduction_bottom_at": "zone-boundary point k = (0, 0.5, 0)", "distance_to_the_next_conduction_band_of_its_spin_eV": 0.93, "hole_mass_mₑ": 35, "hole_masses_by_direction_mₑ": {"at 10° from a": 25, "along b": 34, "at 10° from the normal to the ab plane": "over 50"}, "hole_density_of_states_mass_mₑ": 12, "effective_density_of_valence_states_at_300_K_per_cm3": 1.1e+21, "valence_top_at": "zone-boundary point k = (0, 0.5, 0.5)", "distance_to_the_next_valence_band_of_its_spin_eV": 0.03}, "ground_state": {"method": "r²SCAN+U", "program": "dft", "energy_above_hull_meV_per_atom": 0, "magnetic_order": "antiferromagnetic"}, "notes_on_the_results": {"notes": ["The conduction band comes within 0.02 eV of its bottom at the zone-boundary point k = (0, 0.5, 0.5) too.", "Electrons, whose edge lies at the zone-boundary point k = (0, 0.5, 0): 160 mₑ at 2° from the normal to the bc plane, 350 at 2° from c and 14000 along b, with a harmonic mean of 330. Their band comes within 0.02 eV of that edge at the zone-boundary point k = (0, 0.5, 0.5), where the gap counts as direct. Their density-of-states mass, with all bands and valleys, is 21.7 mₑ. At the edge's own wavevector, the next band of its spin lies 0.99 eV higher. Among the states within 0.1 eV of the edge, that vertical distance falls to about 0.93 eV.", "Holes, whose edge lies at the zone-boundary point k = (0, 0.5, 0.5): 25.0 mₑ at 10° from a, 34.1 along b and 61 at 10° from the normal to the ab plane, with a harmonic mean of 35.0. Their density-of-states mass, with all bands and valleys, is 12.3 mₑ. At the edge's own wavevector, the next band of its spin lies 0.08 eV lower. Among the states within 0.1 eV of the edge, that vertical distance falls to about 0.03 eV."], "on_the_method": {"known_error": "We have no test on magnets or on bands as narrow as its electrons' and holes', whose masses depend strongly on the functional and the U, and whose real carriers often hop as small polarons."}}, "run_times": {"this_property": ["r²SCAN+U single point with band energies, 4 runs (46 atoms, 72 k-points, spin-polarised): from 88 s (bands at 61 k-points) to 3.0 min (bands at 320 k-points) on 16 vCPUs (AMD EPYC), summing to 9.2 min.", "BoltzTraP2, band interpolation and Boltzmann transport (46 atoms, 10 bands, 61 irreducible k-points): 3 s on 4 vCPUs (Intel Xeon).", "Together these used 2.5 vCPU-hours."]}}